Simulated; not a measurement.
{"formula": "Pd7Pt", "space_group": "Fm-3m", "property": "Bader charges", "method": {"name": "r²SCAN, with Bader's analysis of the density", "program": "our DFT code", "known_error": "In our tests on over 100 crystals, our DFT code's and VASP's mean charges of an element differed by 0.01 e in the median, and by about 0.3 e at most, in perchlorates, where our DFT code's match a calculation with all the electrons."}, "notes": ["A Bader charge is not an oxidation state: in a salt it's usually smaller, and in an alloy it also counts how the atoms share the space.", "Our own script averages the atoms' charges, and gives any maximum of the density on a bond between two like atoms of a non-metal or metalloid to those atoms.", "Electrons between the atoms, as in an electride, count as an atom's unless the density has a maximum there.", "The values leave out spin–orbit coupling.", "The remaining notes are on the crystal's structure and ground state.", "The magnetic orders were compared without spin–orbit coupling, which is strong on Pt, and can change which is lowest."], "caution": "The crystal's structure or ground state is in some doubt; see the notes after the results.", "structure": {"cell": {"a": 7.833}, "sites": [["Pd", "4a", 0, 0, 0], ["Pd", "24d", 0, 0.25, 0.25], ["Pt", "4b", 0.5, 0.5, 0.5]], "relaxed_in": "r²SCAN", "starting_structure": "a calculated one from the Alexandria database"}, "values": {"mean_charges_e": {"Pd": 0.03, "Pt": -0.24}, "mean_basin_volumes_Å3": {"Pd": 14.7, "Pt": 17.0}}, "ground_state": {"method": "r²SCAN", "program": "our DFT code", "energy_above_hull_meV_per_atom": 0, "magnetic_order": "ferromagnetic"}, "notes_on_the_results": {"notes": ["The remaining notes are on the crystal's structure and ground state.", "DFT often gives a metal weak moments that the real one lacks, so this one's may not be real."]}, "run_times": {"this_property": ["Our DFT code, r²SCAN single point with Bader charges (8 atoms, 9×9×9 k-mesh, spin-polarised): 30 s on 4 vCPUs (AMD EPYC)."]}}